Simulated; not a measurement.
{"formula": "AgTe", "space_group": "Pnma", "property": "relaxed structure and ground state", "method": {"name": "r²SCAN+D4", "program": "dft", "in_general": "The crystal is relaxed with density functional theory in a plane-wave PAW code, using r²SCAN+D4, with spin. That is r²SCAN, a meta-GGA functional, with the D4 correction for dispersion forces. DFT starts from a learned potential's guess (PET-MAD or PET-OMat) where that lies near the starting structure, and from the starting structure too where the guess goes far. A few collinear magnetic orders are tried wherever a moment survives, and the relaxation keeps the starting symmetry unless such an order lowers it. All this is at 0 K, for perfectly ordered crystals, without zero-point energy, spin–orbit coupling or a Hubbard U. D4 adds an attraction between pairs of atoms, whose strength goes by their elements, their numbers of neighbours and their estimated charges, and a term for triples. For many elements the pairs' strength can change abruptly with the number of neighbours, which put steps of up to 40 meV per atom in the energies of their measured crystals as we scaled the cells. Such steps turned up with Be, Na, Mg, K, Ca, Cr, Mn, Fe, Co, Ni, Rb, Sr, Tc, Ru, Pd, In, Sn, Cs, Ba, Eu, Re, Os, Tl and Pb, though seldom with some of them. Smaller ones, of up to about 7 meV per atom, also turned up with some of the other elements, most often Mo and W.", "caveats": ["Spin–orbit coupling, which is left out, may narrow or close this gap. In our tests on 257 tellurides, pooled over methods from PBE and r²SCAN to hybrids and G₀W₀, it took 0.2 eV off the gap in the median, and up to 0.6."]}, "structure": {"cell": {"a": 19.93, "b": 8.943, "c": 4.69}, "sites": [["Ag", "4c", 0.0581, 0.25, 0.2107], ["Ag", "4c", 0.3443, 0.25, 0.2128], ["Ag", "8d", 0.0695, 0.0022, 0.6028], ["Te", "4c", 0.2396, 0.25, 0.81], ["Te", "4c", 0.4761, 0.25, 0.7993], ["Te", "8d", 0.1582, 0.0221, 0.0637]], "relaxed_in": "r²SCAN+D4", "starting_structure": "a measured one from the Crystallography Open Database", "before_relaxation": {"space_group": "Pnma", "cell": {"a": 20.1, "b": 8.882, "c": 4.614}, "sites": [["Ag", "4c", 0.0513, 0.25, 0.1669], ["Ag", "4c", 0.3442, 0.25, 0.2433], ["Ag", "8d", 0.0656, 0.0201, 0.6499], ["Te", "4c", 0.2368, 0.25, 0.851], ["Te", "4c", 0.4664, 0.25, 0.8417], ["Te", "8d", 0.1578, 0.0228, 0.0999]]}}, "values": {"volume_Å3_per_atom": 26.12, "density_g_per_cm3": 7.48, "formation_energy_eV_per_atom": -0.062, "band_gap_eV": 0.56, "least_direct_gap_eV": 0.58, "magnetic_order": "none"}, "measured": ["Measured at an unlisted temperature: a = 20.100 Å, b = 8.882 Å and c = 4.614 Å (Bindi et al., American Mineralogist 89, 1043, 2004; COD 9003495). The relaxed volume is 1.5% larger. In the measured cell, the relaxed fractional coordinates put every atom within 0.28 Å of its measured place. One Ag atom's 2 nearest Ag in the measured crystal lie at a mean of 3.04 Å, and in the relaxed one the same atoms lie at a mean of 2.88 Å. Either the calculation or the measurement may be at fault, since published coordinates are often much less sure than the cell."], "notes_on_the_results": {"notes": ["Relaxed AgTe: space group Pnma, 32 atoms in the primitive cell, 26.12 Å³ per atom, 7.48 g/cm³", "Neighbours: Ag1 has 4 Te (1 at 2.82, 1 at 2.90 and 2 at 2.93 Å) and 6 Ag (2 at 2.89, 2 at 3.51 and 2 at 3.62 Å). Ag2 has 5 Te at 2.81 to 3.49 Å and 2 Ag at 2.88 Å [3 more Te at 3.80 to 3.90 Å]. Ag3 has 4 Te at 2.80 to 3.09 Å and 5 Ag (3 at 2.88 to 2.93 and 2 at 3.51 to 3.62 Å). Te1 has 2 Ag at 2.81 and 3.49 Å and 4 Te (2 at 2.86 and 2 at 3.38 Å). Te2 has 7 Ag at 2.82 to 3.27 Å. Te3 has 4 Ag at 2.80 to 3.09 Å and 2 Te at 2.86 and 3.38 Å.", "Formation energy: −0.062 eV per atom, from fcc Ag (space group Fm-3m) and trigonal Te (space group P3_121).", "Magnetism: no moments survive from a start with parallel spins.", "Band gap (r²SCAN+D4): 0.56 eV, indirect, from a point near k = (0, 0, 0.08) to Γ. At their nearest, the two edges' k-points lie 0.11 Å⁻¹ apart. The least direct gap is 0.58 eV, at Γ. Spin–orbit coupling, which is left out, may narrow or close this gap. In our tests on 257 tellurides, pooled over methods from PBE and r²SCAN to hybrids and G₀W₀, it took 0.2 eV off the gap in the median, and up to 0.6. Here k is in the reciprocal axes of the conventional cell."]}, "run_times": {"this_calculation": ["The learned potential PET-MAD, first guess at the structure, which DFT may not use (32 atoms): 17 s on 4 vCPUs (Intel Xeon).", "r²SCAN+D4 single point (32 atoms, 12 k-points, spin-polarised): 75 s on 4 vCPUs (Intel Xeon).", "r²SCAN+D4 single point, 2 runs (32 atoms): 23 s (64 k-points) and 60 s (48 k-points) on 16 vCPUs.", "r²SCAN+D4 relaxation (32 atoms, 24 k-points, 8 steps): 89 s on 16 vCPUs (Intel Xeon).", "r²SCAN+D4 single point with band energies, 2 runs (32 atoms, 30 k-points): 21 s (bands at 19 k-points) and 32 s (bands at 52 k-points) on 16 vCPUs (AMD EPYC).", "Together these used 66 vCPU-minutes."]}}